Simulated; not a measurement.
{"material": "amorphous Si₇₀B₃₀ oxide", "family": "silicate glasses and oxynitrides", "design": {"base": "Si", "second": "B", "second_percent": 30, "third": null, "third_percent": 0, "fourth": null, "fourth_percent": 0, "nitrogen": 0}, "nominal_atomic_percent": {"B": 10.53, "O": 64.91, "Si": 24.56}, "method": "One cell of this glass, which learned potentials quenched from the melt and DFT then relaxed. One cell's values scatter about the glass's. Springs kept the hot anions from pairing. So fast a quench leaves more disorder than a real glass has, and the composition may really crystallise or unmix. VASP then calculated the cells in r²SCAN+rVV10 at one k-point, without spin. A cell counts as relaxed if no force is over 0.15 eV/Å. A learned potential proposes how the ions follow a strain or a field, and directions in which it slides are pinned. That can leave one cell's modulus a fifth too high. The moduli are Voigt's averages, an upper bound. Neighbours are counted within 1.32 times the cation's usual distance to its three nearest anions, and their means are over the cations. The mean bond length averages each kind of bond's median. The formation energy is from the elements' crystals and molecules, whose runs had their own cutoff and k-meshes, with no correction. The electrons' responses are plain r²SCAN's. The spectrum is of independent electrons on a finer mesh, with the empty bands raised by HSE06's shift. Tauc's line is fitted where α is 30,000 to 200,000 per cm, and no gap is given where it ends well below the cells' lowest transitions. The index is at 633 nm, from ε∞ in a finite field, with that spectrum's dispersion.", "check_against_measurements": {"summary": "Against measurements on dense films and bulk glasses of oxides and oxynitrides, this method's mean error, and its root-mean-square error in a change, were: density 1% low and 5% (45 cases); Young's modulus 18% low and 21% (29 cases); index 1% high and 3% (34 cases); dielectric constant κ 3% low and 37% (76 cases); Tauc gap 13% low and 23% (31 cases, and 1 with no value). Over amorphous materials of all sorts, they were 1% high and 2% for 50 bond lengths, and 1% high and 13% for 53 coordination numbers. No formation energy or thermal conductivity was compared.", "properties": {"density": {"bar": "met", "least_change_taken_as_resolved": "12%"}, "Young's modulus": {"bar": "missed, with an error in a change of 21% (23% among films), against a bar of 11% and 64% for predicting no change", "least_change_taken_as_resolved": "26%"}, "refractive index": {"bar": "missed, with an error in a change of 4.1% among films, against a bar of 3.5% and 19% for predicting no change", "least_change_taken_as_resolved": "7%"}, "dielectric constant κ": {"bar": "missed, with an error in a change of 37% (45% among films), against a bar of 15% and 90% for predicting no change", "least_change_taken_as_resolved": "45%"}, "Tauc gap": {"bar": "missed, with an error in a change of 23%, against a bar of 9% and 39% for predicting no change", "least_change_taken_as_resolved": "26%"}, "mean bond length": {"bar": "missed, with an error in a change of 2.7% among films, against a bar of 2% and 22% for predicting no change", "least_change_taken_as_resolved": "4%"}, "mean coordination number": {"bar": "missed, with an error in a change of 13% (15% among films), against a bar of 10% and 69% for predicting no change", "least_change_taken_as_resolved": "17%"}}}, "atoms_in_the_cell": {"B": 10, "O": 63, "Si": 24}, "density_g_per_cm3": 2.264, "youngs_modulus_gpa": 59.681, "mean_coordination": 3.706, "mean_bond_length_angstrom": 1.56, "formation_energy_ev_per_atom": -2.856, "static_dielectric_constant": 3.874, "refractive_index": 1.488, "tauc_gap_ev": 8.173, "bulk_modulus_gpa": 35.886, "shear_modulus_gpa": 24.403, "electronic_dielectric_constant": 2.191, "hse06_gap_between_levels_at_gamma_ev": 7.334, "failures": [], "structure_from_the_learned_potential": {"cubic_cell_side_angstrom": 10.957, "positions_angstrom": {"B": [[6.265, 9.655, 4.966], [0.454, 2.599, 2.398], [0.851, 2.908, 0.213], [7.787, 7.895, 9.221], [5.453, 7.078, 9.59], [7.896, 4.13, 10.448], [2.223, 8.184, 8.818], [7.446, 8.563, 0.401], [6.359, 1.501, 1.549], [7.739, 4.562, 6.438]], "O": [[9.698, 1.868, 8.974], [10.679, 3.672, 7.385], [4.728, 3.552, 8.75], [7.297, 3.493, 9.406], [6.168, 10.527, 6.016], [3.019, 0.064, 7.445], [2.853, 5.113, 7.712], [3.282, 5.199, 10.407], [6.254, 1.214, 0.212], [10.777, 10.627, 9.819], [5.316, 3.809, 3.66], [1.904, 1.981, 5.884], [0.058, 7.624, 1.127], [0.319, 0.05, 6.687], [5.001, 7.105, 10.882], [1.862, 7.545, 7.695], [6.444, 1.788, 4.858], [8.394, 8.331, 10.359], [9.609, 8.105, 3.274], [5.162, 8.879, 4.695], [8.5, 7.461, 8.165], [7.908, 10.94, 9.402], [1.43, 6.158, 5.685], [7.349, 7.621, 1.375], [7.41, 9.501, 4.191], [7.697, 5.473, 10.695], [10.3, 1.962, 5.269], [5.533, 6.339, 4.126], [10.574, 4.46, 4.851], [8.404, 3.429, 6.089], [0.612, 6.183, 3.229], [2.654, 7.39, 1.022], [9.205, 0.874, 0.474], [6.813, 5.179, 2.145], [3.779, 1.903, 4.312], [6.414, 7.947, 9.178], [4.993, 6.164, 8.699], [10.066, 2.352, 2.439], [6.643, 9.659, 0.385], [8.37, 5.729, 6.178], [9.004, 8.228, 5.798], [5.3, 1.431, 2.385], [0.898, 3.514, 1.434], [6.394, 1.835, 7.505], [1.357, 8.15, 9.858], [1.319, 1.804, 8.36], [6.542, 4.458, 7.075], [4.215, 5.532, 1.943], [6.483, 7.481, 6.345], [2.632, 0.066, 9.98], [9.286, 5.883, 1.92], [2.188, 4.136, 4.285], [8.731, 3.464, 0.349], [8.496, 0.586, 6.412], [3.895, 6.948, 6.068], [0.527, 3.573, 10.018], [3.444, 8.828, 8.864], [9.896, 10.364, 4.535], [0.988, 1.536, 0.283], [5.193, 10.732, 9.239], [1.361, 9.851, 0.886], [1.292, 1.978, 3.266], [7.513, 1.969, 2.118]], "Si": [[1.387, 8.263, 0.517], [8.903, 2.196, 1.341], [6.485, 10.857, 10.238], [2.301, 2.508, 4.417], [2.555, 6.426, 6.78], [0.067, 2.762, 8.678], [1.183, 0.03, 10.687], [6.927, 1.0, 6.205], [7.823, 6.065, 1.277], [5.233, 7.38, 5.31], [6.237, 3.298, 8.188], [9.383, 0.542, 9.856], [5.436, 5.238, 2.968], [8.048, 7.246, 6.63], [10.019, 3.401, 5.912], [5.274, 2.215, 3.822], [1.675, 0.913, 7.06], [8.964, 9.047, 4.406], [10.381, 6.95, 2.435], [9.986, 0.463, 5.751], [0.986, 5.227, 4.472], [3.924, 4.959, 8.919], [3.757, 6.287, 0.596], [3.634, 10.443, 8.864]]}}, "structure_relaxed_by_dft": {"cubic_cell_side_angstrom": 10.95, "positions_angstrom": {"B": [[6.26, 9.642, 4.967], [0.467, 2.607, 2.389], [0.861, 2.927, 0.203], [7.788, 7.893, 9.231], [5.445, 7.075, 9.597], [7.882, 4.136, 10.434], [2.222, 8.187, 8.809], [7.45, 8.569, 0.42], [6.358, 1.503, 1.547], [7.726, 4.549, 6.416]], "O": [[9.697, 1.874, 8.962], [10.669, 3.674, 7.361], [4.716, 3.543, 8.745], [7.289, 3.506, 9.384], [6.178, 10.499, 6.034], [3.028, 0.067, 7.436], [2.837, 5.113, 7.716], [3.277, 5.191, 10.41], [6.261, 1.226, 0.206], [10.774, 10.621, 9.809], [5.317, 3.79, 3.659], [1.906, 1.989, 5.881], [0.045, 7.631, 1.123], [0.327, 0.045, 6.689], [4.983, 7.1, 10.888], [1.853, 7.549, 7.687], [6.445, 1.763, 4.86], [8.398, 8.331, 10.368], [9.59, 8.087, 3.271], [5.155, 8.866, 4.696], [8.489, 7.453, 8.168], [7.906, 10.932, 9.387], [1.41, 6.145, 5.687], [7.342, 7.616, 1.384], [7.402, 9.497, 4.185], [7.676, 5.481, 10.69], [10.3, 1.949, 5.257], [5.526, 6.322, 4.138], [10.567, 4.442, 4.817], [8.394, 3.417, 6.059], [0.616, 6.186, 3.221], [2.635, 7.38, 1.028], [9.198, 0.883, 0.467], [6.807, 5.173, 2.15], [3.783, 1.891, 4.321], [6.41, 7.947, 9.198], [4.989, 6.155, 8.705], [10.071, 2.365, 2.423], [6.654, 9.671, 0.4], [8.367, 5.72, 6.18], [8.986, 8.228, 5.797], [5.301, 1.417, 2.387], [0.918, 3.528, 1.428], [6.391, 1.822, 7.511], [1.363, 8.162, 9.855], [1.325, 1.813, 8.349], [6.522, 4.44, 7.046], [4.209, 5.521, 1.954], [6.474, 7.466, 6.347], [2.63, 0.06, 9.964], [9.283, 5.87, 1.914], [2.192, 4.137, 4.279], [8.715, 3.469, 0.341], [8.502, 0.579, 6.421], [3.879, 6.939, 6.065], [0.527, 3.59, 9.999], [3.453, 8.821, 8.852], [9.897, 10.348, 4.532], [0.99, 1.551, 0.268], [5.195, 10.73, 9.241], [1.358, 9.855, 0.891], [1.307, 1.979, 3.254], [7.511, 1.976, 2.12]], "Si": [[1.377, 8.267, 0.519], [8.898, 2.205, 1.336], [6.487, 10.858, 10.233], [2.309, 2.507, 4.412], [2.536, 6.422, 6.777], [0.069, 2.773, 8.66], [1.185, 0.041, 10.68], [6.93, 0.986, 6.214], [7.815, 6.06, 1.282], [5.222, 7.371, 5.316], [6.225, 3.294, 8.177], [9.381, 0.544, 9.843], [5.431, 5.224, 2.977], [8.043, 7.236, 6.633], [10.01, 3.392, 5.888], [5.276, 2.197, 3.827], [1.683, 0.915, 7.053], [8.954, 9.038, 4.4], [10.373, 6.944, 2.428], [9.988, 0.453, 5.75], [0.983, 5.223, 4.461], [3.914, 4.953, 8.917], [3.743, 6.281, 0.611], [3.643, 10.436, 8.854]]}}, "run_times": ["melt and quench on the learned potential PET-MAD-S 1.6, 6 runs (97 to 102 atoms): 3,281 to 6,959 s each on 4 vCPUs (AMD EPYC, Intel Xeon).", "r²SCAN+rVV10 relaxation in VASP, 6 runs (97 to 102 atoms): 223 to 383 s each on 16 vCPUs (AMD EPYC, Intel Xeon).", "r²SCAN response to a field in VASP, 4 runs (97 atoms): 559 to 1,445 s each on 16 vCPUs (AMD EPYC, Intel Xeon).", "r²SCAN response to a field in VASP (again, by damped steps, as the Born charges had missed their sum rule), 3 runs (97 atoms): 922 to 2,147 s each on 16 vCPUs (AMD EPYC, Intel Xeon).", "r²SCAN+rVV10 force constants in VASP, 4 runs (97 atoms): 377 to 659 s each on 16 vCPUs (AMD EPYC, Intel Xeon).", "r²SCAN+rVV10 elastic constants in VASP, 5 runs (97 to 102 atoms): 643 to 1,314 s each on 16 vCPUs (AMD EPYC, Intel Xeon).", "HSE06 levels in VASP, 4 runs (97 atoms): 81 to 156 s each on 16 vCPUs (AMD EPYC, Intel Xeon).", "r²SCAN optical spectrum in VASP, 4 runs (97 atoms): 311 to 450 s each on 16 vCPUs (Intel Xeon).", "r²SCAN+rVV10 elastic constants in VASP, with no result: 606 s on 16 vCPUs (Intel Xeon)."]}